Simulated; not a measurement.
{"material": "amorphous Al₀.₉Sr₀.₁O₁.₄₅ on 4H-SiC", "family": "amorphous insulators on GaN and silicon carbide", "design": {"channel": "4H-SiC", "host": "Al", "guest": "Sr", "share": 0.1, "nitrogen": 0}, "what": "one periodic stack of amorphous Al₀.₉Sr₀.₁O₁.₄₅ and 4H-SiC(0001), with two interfaces", "formula": "Al42Sr5C120H24O80Si120", "method": "Quenched from the melt with the learned potential PET-MAD, and partly relaxed in r²SCAN with the channel's inner planes held. The barriers use this stack's line-up, HSE06 edges for the channel, and dielectric-dependent PBE0 edges for the vibrating glass. The channel is two mirrored halves, whose backs are capped with hydrogen and face each other across a gap.", "check_against_measurements": {"summary": "Barriers for holes were compared with 18 photoemission values from three groups, mostly of simple oxides on GaN. A change of insulator within one group's values was 0.63 eV off, against 1.03 eV for predicting no change, but among the metal oxides alone it was hardly better than predicting no change. Barriers for electrons failed the same check (1.6 eV off, no better than no change), and oxynitrides, the interface's own dipole and the other properties are unchecked.", "properties": {"barrier for holes": {"bar": "missed, with an error in a change of 0.63 eV, where 0.5 was allowed and predicting no change gives 1.03", "least_change_taken_as_resolved": "0.65 eV"}}, "failed": {"barrier for electrons": "an error in a change of 1.63 eV, against a bar of 0.50 and 1.60 for predicting no change"}}, "known_limit": "Against 12 measured cases on GaN and SiC, ten of this method's conduction edges were within about 0.8 eV, as often high as low. MgO's was about 3 eV too low, and that of an oxide of Al and Ti 1.5 eV too high. So a change in the barrier for electrons between insulators was no better than predicting none.", "caveats": ["By our own rule, a cell is partly crystallised if its cations' strongest Bragg peak is over half a perfect crystal's. Glassy ones have 0.15 to 0.4 of it, and some lie between.", "The hybrid's gaps of these glasses can miss those of real films by about 2 eV either way. Silica's is 9.9 eV against a measured 8.9 (Afanas'ev and Stesmans, 2000), and MgO's barriers on GaN are 2.3 eV for holes and 0.1 for electrons, against a measured 1.2 and 2.8 (Supardan and colleagues, 2019)."], "against_photoemission": "This very pair wasn't compared. In the check's Al₂O₃ on 4H-SiC, the insulator's conduction edge over the channel's valence edge is 0.82 eV below one group's measured value, and the barrier for holes is 0.71 eV above one group's measured value. This design may miss by another amount.", "quench_ps": 13.8, "partly_crystallised": false, "strongest_bragg_peak_of_the_cations": 0.171, "barriers_ev": {"electrons": 0.792, "holes": 3.229}, "r2scan_gap_at_one_k_point_ev": 2.92, "largest_force_left_ev_angstrom": 0.116, "structure_from_learned_potential": {"lattice_angstrom": [[9.228, 5.328, 0.0], [-9.228, 5.328, 0.0], [0.0, 0.0, 44.777]], "sites_fractional": [["Si", 0.0026, 0.507, 0.611], ["Si", 0.1736, 0.8355, 0.6136], ["Si", 0.0067, 0.0051, 0.6104], ["Si", 0.1744, 0.3384, 0.6109], ["Si", 0.3343, 0.667, 0.612], ["Si", 0.336, 0.1759, 0.6139], ["Si", 0.5061, 0.5032, 0.611], ["Si", 0.6677, 0.8318, 0.6128], ["Si", 0.5046, 0.0054, 0.6138], ["Si", 0.6715, 0.3365, 0.6141], ["Si", 0.834, 0.6672, 0.6124], ["Si", 0.8433, 0.1751, 0.6141], ["C", 0.171, 0.6708, 0.5977], ["C", 0.3368, 0.0057, 0.6002], ["C", 0.172, 0.1723, 0.5968], ["C", 0.3386, 0.504, 0.5975], ["C", 0.5019, 0.8364, 0.5995], ["C", 0.5055, 0.3349, 0.5985], ["C", 0.6711, 0.6698, 0.5974], ["C", 0.8351, 0.0031, 0.5994], ["C", 0.6726, 0.1702, 0.6001], ["C", 0.8334, 0.5012, 0.5981], ["C", 0.0043, 0.8333, 0.5992], ["C", 0.0061, 0.339, 0.5984], ["Si", 0.1674, 0.6676, 0.5557], ["Si", 0.3337, 0.0011, 0.5567], ["Si", 0.1681, 0.1679, 0.5554], ["Si", 0.334, 0.5006, 0.5555], ["Si", 0.5002, 0.834, 0.5564], ["Si", 0.5011, 0.3331, 0.5562], ["Si", 0.6675, 0.6672, 0.5556], ["Si", 0.833, 0.0007, 0.5564], ["Si", 0.6676, 0.1673, 0.5567], ["Si", 0.8324, 0.4999, 0.5559], ["Si", 0.0008, 0.8328, 0.5563], ["Si", 0.0008, 0.3339, 0.5559], ["C", 0.1667, 0.5, 0.5418], ["C", 0.3333, 0.8333, 0.5418], ["C", 0.1667, 1.0, 0.5418], ["C", 0.3333, 0.3333, 0.5418], ["C", 0.5, 0.6667, 0.5418], ["C", 0.5, 0.1667, 0.5418], ["C", 0.6667, 0.5, 0.5418], ["C", 0.8333, 0.8333, 0.5418], ["C", 0.6667, 1.0, 0.5418], ["C", 0.8333, 0.3333, 0.5418], ["C", 0.0, 0.6667, 0.5418], ["C", 0.0, 0.1667, 0.5418], ["Si", 0.1667, 0.5, 0.4996], ["Si", 0.3333, 0.8333, 0.4996], ["Si", 0.1667, 1.0, 0.4996], ["Si", 0.3333, 0.3333, 0.4996], ["Si", 0.5, 0.6667, 0.4996], ["Si", 0.5, 0.1667, 0.4996], ["Si", 0.6667, 0.5, 0.4996], ["Si", 0.8333, 0.8333, 0.4996], ["Si", 0.6667, 1.0, 0.4996], ["Si", 0.8333, 0.3333, 0.4996], ["Si", 0.0, 0.6667, 0.4996], ["Si", 0.0, 0.1667, 0.4996], ["C", 0.1667, 0.6667, 0.4855], ["C", 0.3333, 0.0, 0.4855], ["C", 0.1667, 0.1667, 0.4855], ["C", 0.3333, 0.5, 0.4855], ["C", 0.5, 0.8333, 0.4855], ["C", 0.5, 0.3333, 0.4855], ["C", 0.6667, 0.6667, 0.4855], ["C", 0.8333, 0.0, 0.4855], ["C", 0.6667, 0.1667, 0.4855], ["C", 0.8333, 0.5, 0.4855], ["C", 0.0, 0.8333, 0.4855], ["C", 0.0, 0.3333, 0.4855], ["Si", 0.1667, 0.6667, 0.4433], ["Si", 0.3333, 0.0, 0.4433], ["Si", 0.1667, 0.1667, 0.4433], ["Si", 0.3333, 0.5, 0.4433], ["Si", 0.5, 0.8333, 0.4433], ["Si", 0.5, 0.3333, 0.4433], ["Si", 0.6667, 0.6667, 0.4433], ["Si", 0.8333, 0.0, 0.4433], ["Si", 0.6667, 0.1667, 0.4433], ["Si", 0.8333, 0.5, 0.4433], ["Si", 0.0, 0.8333, 0.4433], ["Si", 0.0, 0.3333, 0.4433], ["C", 1.0, 0.5, 0.4294], ["C", 0.1667, 0.8333, 0.4294], ["C", 0.0, 0.0, 0.4294], ["C", 0.1667, 0.3333, 0.4294], ["C", 0.3333, 0.6667, 0.4294], ["C", 0.3333, 0.1667, 0.4294], ["C", 0.5, 0.5, 0.4294], ["C", 0.6667, 0.8333, 0.4294], ["C", 0.5, 1.0, 0.4294], ["C", 0.6667, 0.3333, 0.4294], ["C", 0.8333, 0.6667, 0.4294], ["C", 0.8333, 0.1667, 0.4294], ["Si", 1.0, 0.5, 0.3871], ["Si", 0.1667, 0.8333, 0.3871], ["Si", 0.0, 0.0, 0.3871], ["Si", 0.1667, 0.3333, 0.3871], ["Si", 0.3333, 0.6667, 0.3871], ["Si", 0.3333, 0.1667, 0.3871], ["Si", 0.5, 0.5, 0.3871], ["Si", 0.6667, 0.8333, 0.3871], ["Si", 0.5, 1.0, 0.3871], ["Si", 0.6667, 0.3333, 0.3871], ["Si", 0.8333, 0.6667, 0.3871], ["Si", 0.8333, 0.1667, 0.3871], ["C", 0.1667, 0.6667, 0.373], ["C", 0.3333, 0.0, 0.373], ["C", 0.1667, 0.1667, 0.373], ["C", 0.3333, 0.5, 0.373], ["C", 0.5, 0.8333, 0.373], ["C", 0.5, 0.3333, 0.373], ["C", 0.6667, 0.6667, 0.373], ["C", 0.8333, 0.0, 0.373], ["C", 0.6667, 0.1667, 0.373], ["C", 0.8333, 0.5, 0.373], ["C", 0.0, 0.8333, 0.373], ["C", 0.0, 0.3333, 0.373], ["H", 0.1667, 0.6667, 0.3491], ["H", 0.3333, 0.0, 0.3491], ["H", 0.1667, 0.1667, 0.3491], ["H", 0.3333, 0.5, 0.3491], ["H", 0.5, 0.8333, 0.3491], ["H", 0.5, 0.3333, 0.3491], ["H", 0.6667, 0.6667, 0.3491], ["H", 0.8333, 0.0, 0.3491], ["H", 0.6667, 0.1667, 0.3491], ["H", 0.8333, 0.5, 0.3491], ["H", 0.0, 0.8333, 0.3491], ["H", 0.0, 0.3333, 0.3491], ["Si", 0.0052, 0.5047, 0.9984], ["Si", 0.1692, 0.836, 0.9998], ["Si", 0.9989, 0.0019, 0.9994], ["Si", 0.1618, 0.3313, 0.9989], ["Si", 0.3285, 0.6724, 0.0028], ["Si", 0.3333, 0.1713, 0.9997], ["Si", 0.4977, 0.5083, 0.9973], ["Si", 0.6618, 0.8349, 0.0009], ["Si", 0.4973, 0.0037, 0.0018], ["Si", 0.6675, 0.3375, 0.9997], ["Si", 0.8342, 0.6733, 0.9985], ["Si", 0.8288, 0.1604, 0.9991], ["C", 0.1633, 0.6689, 0.0156], ["C", 0.3328, 0.005, 0.0147], ["C", 0.1656, 0.1678, 0.0133], ["C", 0.3292, 0.5013, 0.0128], ["C", 0.4979, 0.8377, 0.0154], ["C", 0.5004, 0.3403, 0.0127], ["C", 0.6653, 0.6686, 0.0132], ["C", 0.8319, 0.9989, 0.0143], ["C", 0.6668, 0.169, 0.0135], ["C", 0.8352, 0.5046, 0.0119], ["C", 0.0011, 0.8367, 0.013], ["C", 0.9957, 0.3318, 0.0127], ["Si", 0.1656, 0.6668, 0.0568], ["Si", 0.3331, 0.0009, 0.0565], ["Si", 0.1664, 0.1666, 0.056], ["Si", 0.3325, 0.4996, 0.0558], ["Si", 0.4998, 0.8344, 0.0571], ["Si", 0.5002, 0.3352, 0.0556], ["Si", 0.6664, 0.6665, 0.0558], ["Si", 0.8334, 0.9998, 0.0564], ["Si", 0.667, 0.1672, 0.0562], ["Si", 0.8339, 0.5011, 0.0554], ["Si", 0.0001, 0.8339, 0.0558], ["Si", 0.9992, 0.333, 0.0556], ["C", 0.1667, 0.5, 0.0702], ["C", 0.3333, 0.8333, 0.0702], ["C", 0.1667, 1.0, 0.0702], ["C", 0.3333, 0.3333, 0.0702], ["C", 0.5, 0.6667, 0.0702], ["C", 0.5, 0.1667, 0.0702], ["C", 0.6667, 0.5, 0.0702], ["C", 0.8333, 0.8333, 0.0702], ["C", 0.6667, 1.0, 0.0702], ["C", 0.8333, 0.3333, 0.0702], ["C", 0.0, 0.6667, 0.0702], ["C", 0.0, 0.1667, 0.0702], ["Si", 0.1667, 0.5, 0.1125], ["Si", 0.3333, 0.8333, 0.1125], ["Si", 0.1667, 1.0, 0.1125], ["Si", 0.3333, 0.3333, 0.1125], ["Si", 0.5, 0.6667, 0.1125], ["Si", 0.5, 0.1667, 0.1125], ["Si", 0.6667, 0.5, 0.1125], ["Si", 0.8333, 0.8333, 0.1125], ["Si", 0.6667, 1.0, 0.1125], ["Si", 0.8333, 0.3333, 0.1125], ["Si", 0.0, 0.6667, 0.1125], ["Si", 0.0, 0.1667, 0.1125], ["C", 0.1667, 0.6667, 0.1265], ["C", 0.3333, 0.0, 0.1265], ["C", 0.1667, 0.1667, 0.1265], ["C", 0.3333, 0.5, 0.1265], ["C", 0.5, 0.8333, 0.1265], ["C", 0.5, 0.3333, 0.1265], ["C", 0.6667, 0.6667, 0.1265], ["C", 0.8333, 0.0, 0.1265], ["C", 0.6667, 0.1667, 0.1265], ["C", 0.8333, 0.5, 0.1265], ["C", 0.0, 0.8333, 0.1265], ["C", 0.0, 0.3333, 0.1265], ["Si", 0.1667, 0.6667, 0.1687], ["Si", 0.3333, 0.0, 0.1687], ["Si", 0.1667, 0.1667, 0.1687], ["Si", 0.3333, 0.5, 0.1687], ["Si", 0.5, 0.8333, 0.1687], ["Si", 0.5, 0.3333, 0.1687], ["Si", 0.6667, 0.6667, 0.1687], ["Si", 0.8333, 0.0, 0.1687], ["Si", 0.6667, 0.1667, 0.1687], ["Si", 0.8333, 0.5, 0.1687], ["Si", 0.0, 0.8333, 0.1687], ["Si", 0.0, 0.3333, 0.1687], ["C", 1.0, 0.5, 0.1826], ["C", 0.1667, 0.8333, 0.1826], ["C", 0.0, 0.0, 0.1826], ["C", 0.1667, 0.3333, 0.1826], ["C", 0.3333, 0.6667, 0.1826], ["C", 0.3333, 0.1667, 0.1826], ["C", 0.5, 0.5, 0.1826], ["C", 0.6667, 0.8333, 0.1826], ["C", 0.5, 1.0, 0.1826], ["C", 0.6667, 0.3333, 0.1826], ["C", 0.8333, 0.6667, 0.1826], ["C", 0.8333, 0.1667, 0.1826], ["Si", 1.0, 0.5, 0.2249], ["Si", 0.1667, 0.8333, 0.2249], ["Si", 0.0, 0.0, 0.2249], ["Si", 0.1667, 0.3333, 0.2249], ["Si", 0.3333, 0.6667, 0.2249], ["Si", 0.3333, 0.1667, 0.2249], ["Si", 0.5, 0.5, 0.2249], ["Si", 0.6667, 0.8333, 0.2249], ["Si", 0.5, 1.0, 0.2249], ["Si", 0.6667, 0.3333, 0.2249], ["Si", 0.8333, 0.6667, 0.2249], ["Si", 0.8333, 0.1667, 0.2249], ["C", 0.1667, 0.6667, 0.239], ["C", 0.3333, 0.0, 0.239], ["C", 0.1667, 0.1667, 0.239], ["C", 0.3333, 0.5, 0.239], ["C", 0.5, 0.8333, 0.239], ["C", 0.5, 0.3333, 0.239], ["C", 0.6667, 0.6667, 0.239], ["C", 0.8333, 0.0, 0.239], ["C", 0.6667, 0.1667, 0.239], ["C", 0.8333, 0.5, 0.239], ["C", 0.0, 0.8333, 0.239], ["C", 0.0, 0.3333, 0.239], ["H", 0.1667, 0.6667, 0.2629], ["H", 0.3333, 0.0, 0.2629], ["H", 0.1667, 0.1667, 0.2629], ["H", 0.3333, 0.5, 0.2629], ["H", 0.5, 0.8333, 0.2629], ["H", 0.5, 0.3333, 0.2629], ["H", 0.6667, 0.6667, 0.2629], ["H", 0.8333, 0.0, 0.2629], ["H", 0.6667, 0.1667, 0.2629], ["H", 0.8333, 0.5, 0.2629], ["H", 0.0, 0.8333, 0.2629], ["H", 0.0, 0.3333, 0.2629], ["Al", 0.4456, 0.6583, 0.9424], ["Al", 0.1181, 0.7856, 0.8936], ["O", 0.6854, 0.2343, 0.8121], ["O", 0.0646, 0.1736, 0.6964], ["O", 0.9725, 0.3364, 0.9207], ["O", 0.0879, 0.455, 0.6929], ["O", 0.3277, 0.3259, 0.7981], ["O", 0.5457, 0.5349, 0.7572], ["O", 0.0797, 0.6177, 0.9049], ["O", 0.5982, 0.7019, 0.8624], ["Al", 0.7726, 0.7683, 0.8847], ["Al", 0.0499, 0.0584, 0.8735], ["O", 0.9549, 0.5333, 0.824], ["Al", 0.905, 0.848, 0.939], ["O", 0.2369, 0.1149, 0.8781], ["O", 0.1479, 0.1262, 0.7532], ["Al", 0.6723, 0.9507, 0.9321], ["O", 0.332, 0.6957, 0.9664], ["O", 0.7287, 0.1011, 0.7032], ["O", 0.0777, 0.3904, 0.8057], ["O", 0.7204, 0.1053, 0.9073], ["Al", 0.2403, 0.9063, 0.8188], ["O", 0.4855, 0.8272, 0.9233], ["O", 0.8731, 0.0912, 0.8019], ["O", 0.1281, 0.7907, 0.7902], ["O", 0.6222, 0.9454, 0.7572], ["O", 0.7113, 0.5805, 0.8884], ["Al", 0.702, 0.9486, 0.7204], ["O", 0.863, 0.9828, 0.7415], ["O", 0.6532, 0.8055, 0.6491], ["O", 0.8992, 0.87, 0.693], ["Al", 0.9747, 0.6205, 0.7889], ["O", 0.2119, 0.0005, 0.6987], ["O", 0.8235, 0.6186, 0.775], ["O", 0.4087, 0.9472, 0.8037], ["O", 0.8424, 0.6911, 0.9616], ["O", 0.9779, 0.8203, 0.9054], ["Al", 0.5635, 0.0528, 0.8246], ["O", 0.1865, 0.3437, 0.6486], ["O", 0.194, 0.8292, 0.6512], ["Sr", 0.6625, 0.2058, 0.7527], ["Al", 0.5874, 0.527, 0.8581], ["O", 0.2861, 0.9094, 0.9113], ["O", 0.0231, 0.0199, 0.6455], ["O", 0.2819, 0.5425, 0.7632], ["O", 0.2631, 0.0829, 0.8148], ["Al", 0.1205, 0.5109, 0.9285], ["O", 0.769, 0.8214, 0.7996], ["O", 0.695, 0.5813, 0.6988], ["Al", 0.1141, 0.5181, 0.8366], ["O", 0.9892, 0.6259, 0.6983], ["O", 0.984, 0.2938, 0.744], ["O", 0.6871, 0.3402, 0.6521], ["Al", 0.9642, 0.4626, 0.7181], ["O", 0.4859, 0.1057, 0.6999], ["Sr", 0.3524, 0.8021, 0.7587], ["Sr", 0.9629, 0.7938, 0.7356], ["O", 0.4884, 0.5294, 0.9607], ["Al", 0.064, 0.0141, 0.6814], ["Al", 0.9815, 0.2334, 0.8288], ["Al", 0.6815, 0.6255, 0.7939], ["O", 0.991, 0.0051, 0.9619], ["O", 0.6042, 0.909, 0.8294], ["Al", 0.9875, 0.1958, 0.9415], ["O", 0.7613, 0.3388, 0.8719], ["O", 0.0008, 0.5273, 0.6469], ["O", 0.3493, 0.1792, 0.9628], ["Al", 0.8037, 0.515, 0.6774], ["Sr", 0.8267, 0.4976, 0.9235], ["O", 0.8371, 0.1182, 0.8548], ["Al", 0.6629, 0.1882, 0.6795], ["Al", 0.6293, 0.1761, 0.8872], ["O", 0.8217, 0.1283, 0.9623], ["O", 0.1033, 0.1796, 0.8419], ["Sr", 0.3241, 0.3243, 0.9163], ["O", 0.5025, 0.4987, 0.647], ["O", 0.8658, 0.2048, 0.6509], ["Al", 0.3642, 0.151, 0.7172], ["Al", 0.2887, 0.2402, 0.8368], ["O", 0.4986, 0.0725, 0.8601], ["O", 0.4902, 0.013, 0.9635], ["Al", 0.3593, 0.3687, 0.6689], ["Al", 0.1424, 0.6425, 0.6728], ["Al", 0.0971, 0.4329, 0.7682], ["O", 0.3192, 0.6591, 0.649], ["O", 0.0334, 0.3714, 0.8605], ["Al", 0.3967, 0.4954, 0.781], ["O", 0.1981, 0.8666, 0.8577], ["O", 0.5086, 0.6152, 0.8083], ["Al", 0.7379, 0.743, 0.6757], ["O", 0.7689, 0.8623, 0.9173], ["O", 0.3231, 0.7818, 0.6959], ["Al", 0.0325, 0.2919, 0.6724], ["O", 0.6817, 0.5088, 0.8265], ["O", 0.0273, 0.5173, 0.9626], ["O", 0.0135, 0.1414, 0.9045], ["O", 0.818, 0.6552, 0.6496], ["Al", 0.4996, 0.175, 0.9483], ["O", 0.4068, 0.1478, 0.7551], ["O", 0.6057, 0.7811, 0.703], ["O", 0.3334, 0.1988, 0.6501], ["Al", 0.4381, 0.704, 0.6813], ["Al", 0.7663, 0.3979, 0.8341], ["Al", 0.3406, 0.0301, 0.8811], ["Al", 0.0222, 0.1553, 0.735], ["Al", 0.3428, 0.8505, 0.9433], ["O", 0.6398, 0.8314, 0.965], ["Al", 0.48, 0.7193, 0.8361], ["O", 0.6578, 0.323, 0.9628], ["O", 0.0151, 0.5378, 0.757], ["O", 0.1454, 0.3085, 0.9624], ["Al", 0.9099, 0.236, 0.8867], ["Al", 0.7739, 0.9556, 0.7762], ["O", 0.7803, 0.3653, 0.7044], ["Al", 0.284, 0.1632, 0.7787], ["O", 0.415, 0.3244, 0.7051], ["O", 0.3932, 0.5306, 0.6948], ["O", 0.4169, 0.3773, 0.8602], ["O", 0.2928, 0.5321, 0.921], ["Al", 0.5239, 0.5117, 0.7174], ["O", 0.5074, 0.0177, 0.6512], ["O", 0.2935, 0.6525, 0.8373], ["O", 0.1913, 0.8395, 0.9642], ["Al", 0.7907, 0.9534, 0.833], ["O", 0.8899, 0.9032, 0.8584], ["O", 0.4981, 0.1877, 0.9096], ["Al", 0.3464, 0.951, 0.6772]]}, "structure_after_r2scan": {"lattice_angstrom": [[9.228, 5.328, 0.0], [-9.228, 5.328, 0.0], [0.0, 0.0, 44.777]], "sites_fractional": [["Si", 0.0006, 0.5033, 0.611], ["Si", 0.1712, 0.8313, 0.6133], ["Si", 0.0047, 0.0013, 0.6105], ["Si", 0.171, 0.3337, 0.611], ["Si", 0.3327, 0.663, 0.6122], ["Si", 0.3343, 0.1719, 0.6134], ["Si", 0.5031, 0.5, 0.6113], ["Si", 0.6697, 0.8303, 0.6126], ["Si", 0.5025, 0.001, 0.6136], ["Si", 0.6691, 0.3324, 0.6138], ["Si", 0.831, 0.6621, 0.6124], ["Si", 0.8411, 0.1709, 0.6138], ["C", 0.1696, 0.6673, 0.5976], ["C", 0.335, 0.002, 0.6], ["C", 0.1698, 0.1685, 0.5968], ["C", 0.3359, 0.5001, 0.5976], ["C", 0.5012, 0.833, 0.5997], ["C", 0.5039, 0.3327, 0.5985], ["C", 0.6688, 0.6659, 0.5974], ["C", 0.8351, 0.0012, 0.5989], ["C", 0.6704, 0.1664, 0.5999], ["C", 0.8318, 0.4976, 0.5979], ["C", 0.0019, 0.8296, 0.5993], ["C", 0.0041, 0.336, 0.5985], ["Si", 0.1673, 0.667, 0.5558], ["Si", 0.3333, 0.0005, 0.5567], ["Si", 0.1677, 0.1674, 0.5554], ["Si", 0.3336, 0.5, 0.5557], ["Si", 0.5001, 0.8333, 0.5566], ["Si", 0.501, 0.333, 0.5562], ["Si", 0.6671, 0.6663, 0.5557], ["Si", 0.8332, 0.0005, 0.5563], ["Si", 0.6673, 0.1666, 0.5567], ["Si", 0.8321, 0.4992, 0.5559], ["Si", 0.0003, 0.8319, 0.5563], ["Si", 0.0007, 0.3335, 0.556], ["C", 0.1667, 0.5, 0.5418], ["C", 0.3333, 0.8333, 0.5418], ["C", 0.1667, 1.0, 0.5418], ["C", 0.3333, 0.3333, 0.5418], ["C", 0.5, 0.6667, 0.5418], ["C", 0.5, 0.1667, 0.5418], ["C", 0.6667, 0.5, 0.5418], ["C", 0.8333, 0.8333, 0.5418], ["C", 0.6667, 1.0, 0.5418], ["C", 0.8333, 0.3333, 0.5418], ["C", 0.0, 0.6667, 0.5418], ["C", 0.0, 0.1667, 0.5418], ["Si", 0.1667, 0.5, 0.4996], ["Si", 0.3333, 0.8333, 0.4996], ["Si", 0.1667, 1.0, 0.4996], ["Si", 0.3333, 0.3333, 0.4996], ["Si", 0.5, 0.6667, 0.4996], ["Si", 0.5, 0.1667, 0.4996], ["Si", 0.6667, 0.5, 0.4996], ["Si", 0.8333, 0.8333, 0.4996], ["Si", 0.6667, 1.0, 0.4996], ["Si", 0.8333, 0.3333, 0.4996], ["Si", 0.0, 0.6667, 0.4996], ["Si", 0.0, 0.1667, 0.4996], ["C", 0.1667, 0.6667, 0.4855], ["C", 0.3333, 0.0, 0.4855], ["C", 0.1667, 0.1667, 0.4855], ["C", 0.3333, 0.5, 0.4855], ["C", 0.5, 0.8333, 0.4855], ["C", 0.5, 0.3333, 0.4855], ["C", 0.6667, 0.6667, 0.4855], ["C", 0.8333, 0.0, 0.4855], ["C", 0.6667, 0.1667, 0.4855], ["C", 0.8333, 0.5, 0.4855], ["C", 0.0, 0.8333, 0.4855], ["C", 0.0, 0.3333, 0.4855], ["Si", 0.1667, 0.6667, 0.4433], ["Si", 0.3333, 0.0, 0.4433], ["Si", 0.1667, 0.1667, 0.4433], ["Si", 0.3333, 0.5, 0.4433], ["Si", 0.5, 0.8333, 0.4433], ["Si", 0.5, 0.3333, 0.4433], ["Si", 0.6667, 0.6667, 0.4433], ["Si", 0.8333, 0.0, 0.4433], ["Si", 0.6667, 0.1667, 0.4433], ["Si", 0.8333, 0.5, 0.4433], ["Si", 0.0, 0.8333, 0.4433], ["Si", 0.0, 0.3333, 0.4433], ["C", 1.0, 0.5, 0.4294], ["C", 0.1667, 0.8333, 0.4294], ["C", 0.0, 0.0, 0.4294], ["C", 0.1667, 0.3333, 0.4294], ["C", 0.3333, 0.6667, 0.4294], ["C", 0.3333, 0.1667, 0.4294], ["C", 0.5, 0.5, 0.4294], ["C", 0.6667, 0.8333, 0.4294], ["C", 0.5, 1.0, 0.4294], ["C", 0.6667, 0.3333, 0.4294], ["C", 0.8333, 0.6667, 0.4294], ["C", 0.8333, 0.1667, 0.4294], ["Si", 1.0, 0.5, 0.3871], ["Si", 0.1667, 0.8333, 0.3871], ["Si", 0.0, 0.0, 0.3871], ["Si", 0.1667, 0.3333, 0.3871], ["Si", 0.3333, 0.6667, 0.3871], ["Si", 0.3333, 0.1667, 0.3871], ["Si", 0.5, 0.5, 0.3871], ["Si", 0.6667, 0.8333, 0.3871], ["Si", 0.5, 1.0, 0.3871], ["Si", 0.6667, 0.3333, 0.3871], ["Si", 0.8333, 0.6667, 0.3871], ["Si", 0.8333, 0.1667, 0.3871], ["C", 0.1667, 0.6667, 0.373], ["C", 0.3333, 0.0, 0.373], ["C", 0.1667, 0.1667, 0.373], ["C", 0.3333, 0.5, 0.373], ["C", 0.5, 0.8333, 0.373], ["C", 0.5, 0.3333, 0.373], ["C", 0.6667, 0.6667, 0.373], ["C", 0.8333, 0.0, 0.373], ["C", 0.6667, 0.1667, 0.373], ["C", 0.8333, 0.5, 0.373], ["C", 0.0, 0.8333, 0.373], ["C", 0.0, 0.3333, 0.373], ["H", 0.1667, 0.6667, 0.3491], ["H", 0.3333, 0.0, 0.3491], ["H", 0.1667, 0.1667, 0.3491], ["H", 0.3333, 0.5, 0.3491], ["H", 0.5, 0.8333, 0.3491], ["H", 0.5, 0.3333, 0.3491], ["H", 0.6667, 0.6667, 0.3491], ["H", 0.8333, 0.0, 0.3491], ["H", 0.6667, 0.1667, 0.3491], ["H", 0.8333, 0.5, 0.3491], ["H", 0.0, 0.8333, 0.3491], ["H", 0.0, 0.3333, 0.3491], ["Si", 0.0023, 0.4999, 0.998], ["Si", 0.1676, 0.8326, 0.9996], ["Si", 0.9956, 0.9981, 0.9994], ["Si", 0.1597, 0.3272, 0.9989], ["Si", 0.3267, 0.6675, 0.0029], ["Si", 0.331, 0.1673, 0.9995], ["Si", 0.4956, 0.5051, 0.9971], ["Si", 0.6627, 0.8345, 0.0011], ["Si", 0.496, 0.999, 0.0018], ["Si", 0.6639, 0.3327, 0.9994], ["Si", 0.8331, 0.6698, 0.9975], ["Si", 0.8286, 0.1599, 0.9999], ["C", 0.1614, 0.6653, 0.0152], ["C", 0.3316, 0.0018, 0.0145], ["C", 0.1638, 0.164, 0.0132], ["C", 0.3276, 0.4976, 0.0129], ["C", 0.4963, 0.8337, 0.0153], ["C", 0.4981, 0.3373, 0.0125], ["C", 0.6648, 0.6664, 0.0127], ["C", 0.8316, 0.9978, 0.0149], ["C", 0.6646, 0.1659, 0.0136], ["C", 0.8327, 0.5009, 0.0113], ["C", 0.9994, 0.8334, 0.0126], ["C", 0.9956, 0.3305, 0.0132], ["Si", 0.1651, 0.6661, 0.0566], ["Si", 0.3328, 0.0003, 0.0564], ["Si", 0.166, 0.1658, 0.0559], ["Si", 0.3321, 0.4988, 0.0558], ["Si", 0.4994, 0.8338, 0.057], ["Si", 0.4998, 0.3347, 0.0554], ["Si", 0.6664, 0.666, 0.0555], ["Si", 0.8335, 0.9996, 0.0565], ["Si", 0.6665, 0.1665, 0.0562], ["Si", 0.8334, 0.5004, 0.0551], ["Si", 0.9998, 0.8333, 0.0556], ["Si", 0.9993, 0.3329, 0.0556], ["C", 0.1667, 0.5, 0.0702], ["C", 0.3333, 0.8333, 0.0702], ["C", 0.1667, 1.0, 0.0702], ["C", 0.3333, 0.3333, 0.0702], ["C", 0.5, 0.6667, 0.0702], ["C", 0.5, 0.1667, 0.0702], ["C", 0.6667, 0.5, 0.0702], ["C", 0.8333, 0.8333, 0.0702], ["C", 0.6667, 1.0, 0.0702], ["C", 0.8333, 0.3333, 0.0702], ["C", 0.0, 0.6667, 0.0702], ["C", 0.0, 0.1667, 0.0702], ["Si", 0.1667, 0.5, 0.1125], ["Si", 0.3333, 0.8333, 0.1125], ["Si", 0.1667, 1.0, 0.1125], ["Si", 0.3333, 0.3333, 0.1125], ["Si", 0.5, 0.6667, 0.1125], ["Si", 0.5, 0.1667, 0.1125], ["Si", 0.6667, 0.5, 0.1125], ["Si", 0.8333, 0.8333, 0.1125], ["Si", 0.6667, 1.0, 0.1125], ["Si", 0.8333, 0.3333, 0.1125], ["Si", 0.0, 0.6667, 0.1125], ["Si", 0.0, 0.1667, 0.1125], ["C", 0.1667, 0.6667, 0.1265], ["C", 0.3333, 0.0, 0.1265], ["C", 0.1667, 0.1667, 0.1265], ["C", 0.3333, 0.5, 0.1265], ["C", 0.5, 0.8333, 0.1265], ["C", 0.5, 0.3333, 0.1265], ["C", 0.6667, 0.6667, 0.1265], ["C", 0.8333, 0.0, 0.1265], ["C", 0.6667, 0.1667, 0.1265], ["C", 0.8333, 0.5, 0.1265], ["C", 0.0, 0.8333, 0.1265], ["C", 0.0, 0.3333, 0.1265], ["Si", 0.1667, 0.6667, 0.1687], ["Si", 0.3333, 0.0, 0.1687], ["Si", 0.1667, 0.1667, 0.1687], ["Si", 0.3333, 0.5, 0.1687], ["Si", 0.5, 0.8333, 0.1687], ["Si", 0.5, 0.3333, 0.1687], ["Si", 0.6667, 0.6667, 0.1687], ["Si", 0.8333, 0.0, 0.1687], ["Si", 0.6667, 0.1667, 0.1687], ["Si", 0.8333, 0.5, 0.1687], ["Si", 0.0, 0.8333, 0.1687], ["Si", 0.0, 0.3333, 0.1687], ["C", 1.0, 0.5, 0.1826], ["C", 0.1667, 0.8333, 0.1826], ["C", 0.0, 0.0, 0.1826], ["C", 0.1667, 0.3333, 0.1826], ["C", 0.3333, 0.6667, 0.1826], ["C", 0.3333, 0.1667, 0.1826], ["C", 0.5, 0.5, 0.1826], ["C", 0.6667, 0.8333, 0.1826], ["C", 0.5, 1.0, 0.1826], ["C", 0.6667, 0.3333, 0.1826], ["C", 0.8333, 0.6667, 0.1826], ["C", 0.8333, 0.1667, 0.1826], ["Si", 1.0, 0.5, 0.2249], ["Si", 0.1667, 0.8333, 0.2249], ["Si", 0.0, 0.0, 0.2249], ["Si", 0.1667, 0.3333, 0.2249], ["Si", 0.3333, 0.6667, 0.2249], ["Si", 0.3333, 0.1667, 0.2249], ["Si", 0.5, 0.5, 0.2249], ["Si", 0.6667, 0.8333, 0.2249], ["Si", 0.5, 1.0, 0.2249], ["Si", 0.6667, 0.3333, 0.2249], ["Si", 0.8333, 0.6667, 0.2249], ["Si", 0.8333, 0.1667, 0.2249], ["C", 0.1667, 0.6667, 0.239], ["C", 0.3333, 0.0, 0.239], ["C", 0.1667, 0.1667, 0.239], ["C", 0.3333, 0.5, 0.239], ["C", 0.5, 0.8333, 0.239], ["C", 0.5, 0.3333, 0.239], ["C", 0.6667, 0.6667, 0.239], ["C", 0.8333, 0.0, 0.239], ["C", 0.6667, 0.1667, 0.239], ["C", 0.8333, 0.5, 0.239], ["C", 0.0, 0.8333, 0.239], ["C", 0.0, 0.3333, 0.239], ["H", 0.1667, 0.6667, 0.2629], ["H", 0.3333, 0.0, 0.2629], ["H", 0.1667, 0.1667, 0.2629], ["H", 0.3333, 0.5, 0.2629], ["H", 0.5, 0.8333, 0.2629], ["H", 0.5, 0.3333, 0.2629], ["H", 0.6667, 0.6667, 0.2629], ["H", 0.8333, 0.0, 0.2629], ["H", 0.6667, 0.1667, 0.2629], ["H", 0.8333, 0.5, 0.2629], ["H", 0.0, 0.8333, 0.2629], ["H", 0.0, 0.3333, 0.2629], ["Al", 0.4231, 0.6328, 0.9411], ["Al", 0.111, 0.7677, 0.8934], ["O", 0.6633, 0.2063, 0.8115], ["O", 0.0534, 0.1559, 0.6969], ["O", 0.964, 0.3134, 0.9198], ["O", 0.0756, 0.4403, 0.6933], ["O", 0.2991, 0.2926, 0.7983], ["O", 0.5266, 0.5097, 0.7576], ["O", 0.0549, 0.595, 0.9041], ["O", 0.5548, 0.6629, 0.8635], ["Al", 0.7226, 0.7365, 0.8839], ["Al", 0.0273, 0.0044, 0.8767], ["O", 0.9325, 0.5016, 0.8231], ["Al", 0.9027, 0.8424, 0.9377], ["O", 0.2248, 0.0881, 0.8777], ["O", 0.1206, 0.0848, 0.7536], ["Al", 0.6602, 0.9287, 0.9314], ["O", 0.3266, 0.6839, 0.9663], ["O", 0.718, 0.0855, 0.7027], ["O", 0.0557, 0.3554, 0.8058], ["O", 0.7109, 0.0843, 0.9077], ["Al", 0.2223, 0.8761, 0.8184], ["O", 0.4763, 0.8047, 0.9231], ["O", 0.8513, 0.061, 0.8019], ["O", 0.1091, 0.762, 0.7895], ["O", 0.6016, 0.9224, 0.7563], ["O", 0.6871, 0.5578, 0.8878], ["Al", 0.6837, 0.93, 0.7196], ["O", 0.8404, 0.956, 0.741], ["O", 0.6687, 0.8105, 0.6484], ["O", 0.892, 0.852, 0.6932], ["Al", 0.9542, 0.5919, 0.7884], ["O", 0.2045, 0.9871, 0.6979], ["O", 0.8054, 0.5934, 0.7744], ["O", 0.3907, 0.9184, 0.8034], ["O", 0.843, 0.6864, 0.9604], ["O", 0.9974, 0.8407, 0.9046], ["Al", 0.5462, 0.0243, 0.824], ["O", 0.1798, 0.334, 0.6489], ["O", 0.19, 0.8215, 0.6508], ["Sr", 0.6481, 0.1852, 0.7522], ["Al", 0.5607, 0.4952, 0.8568], ["O", 0.2818, 0.8835, 0.9103], ["O", 0.02, 0.0136, 0.6456], ["O", 0.261, 0.5127, 0.7637], ["O", 0.2436, 0.0514, 0.8145], ["Al", 0.1017, 0.4903, 0.9275], ["O", 0.7456, 0.7922, 0.7986], ["O", 0.6808, 0.5658, 0.6984], ["Al", 0.0892, 0.4839, 0.836], ["O", 0.978, 0.6136, 0.6987], ["O", 0.965, 0.2622, 0.7445], ["O", 0.6814, 0.3317, 0.6518], ["Al", 0.9507, 0.4491, 0.7176], ["O", 0.4778, 0.0915, 0.6999], ["Sr", 0.3311, 0.7724, 0.7587], ["Sr", 0.9581, 0.7866, 0.7375], ["O", 0.4821, 0.5227, 0.9604], ["Al", 0.0537, 0.9976, 0.6813], ["Al", 0.9634, 0.1994, 0.8293], ["Al", 0.6609, 0.5977, 0.793], ["O", 0.9831, 0.9992, 0.9615], ["O", 0.5829, 0.8772, 0.8293], ["Al", 0.9814, 0.1787, 0.9428], ["O", 0.7396, 0.3199, 0.8713], ["O", 0.9962, 0.5218, 0.6468], ["O", 0.3444, 0.1706, 0.9625], ["Al", 0.7916, 0.502, 0.6773], ["Sr", 0.8059, 0.4735, 0.9222], ["O", 0.8134, 0.0903, 0.8549], ["Al", 0.6544, 0.1744, 0.6788], ["Al", 0.6202, 0.1533, 0.8865], ["O", 0.8234, 0.1336, 0.9636], ["O", 0.0719, 0.1299, 0.8436], ["Sr", 0.3048, 0.2996, 0.9148], ["O", 0.4952, 0.4948, 0.6474], ["O", 0.861, 0.1967, 0.6508], ["Al", 0.355, 0.1351, 0.7168], ["Al", 0.2595, 0.1996, 0.838], ["O", 0.4875, 0.0459, 0.86], ["O", 0.4861, 0.002, 0.9632], ["Al", 0.3523, 0.3569, 0.6686], ["Al", 0.1305, 0.6334, 0.6731], ["Al", 0.0762, 0.401, 0.7683], ["O", 0.3146, 0.6507, 0.6492], ["O", 0.0179, 0.3394, 0.8605], ["Al", 0.3742, 0.4636, 0.7815], ["O", 0.1848, 0.8422, 0.8574], ["O", 0.4866, 0.5839, 0.8088], ["Al", 0.7295, 0.73, 0.6752], ["O", 0.755, 0.8383, 0.9167], ["O", 0.3067, 0.7655, 0.6965], ["Al", 0.025, 0.2774, 0.6729], ["O", 0.6594, 0.481, 0.8258], ["O", 0.0186, 0.5042, 0.9619], ["O", 0.9993, 0.1124, 0.9053], ["O", 0.8101, 0.6428, 0.6494], ["Al", 0.4925, 0.1623, 0.9481], ["O", 0.3906, 0.1285, 0.7549], ["O", 0.5891, 0.7641, 0.7016], ["O", 0.3323, 0.1936, 0.6496], ["Al", 0.4153, 0.6808, 0.6832], ["Al", 0.7436, 0.3699, 0.8333], ["Al", 0.3325, 0.0082, 0.881], ["Al", 0.0028, 0.1262, 0.7351], ["Al", 0.3381, 0.8377, 0.9438], ["O", 0.6489, 0.8386, 0.9656], ["Al", 0.452, 0.6888, 0.8351], ["O", 0.6485, 0.3126, 0.9625], ["O", 0.9962, 0.5086, 0.757], ["O", 0.1412, 0.3002, 0.9625], ["Al", 0.902, 0.2027, 0.8871], ["Al", 0.751, 0.9281, 0.7757], ["O", 0.7681, 0.3511, 0.7041], ["Al", 0.2623, 0.1329, 0.7787], ["O", 0.4056, 0.3079, 0.7048], ["O", 0.3763, 0.5098, 0.696], ["O", 0.392, 0.3451, 0.8594], ["O", 0.2737, 0.5118, 0.9197], ["Al", 0.5108, 0.4926, 0.7176], ["O", 0.503, 0.0117, 0.651], ["O", 0.2663, 0.6237, 0.8352], ["O", 0.1893, 0.8333, 0.964], ["Al", 0.7706, 0.926, 0.8325], ["O", 0.8545, 0.8645, 0.859], ["O", 0.4884, 0.1649, 0.9094], ["Al", 0.3397, 0.9396, 0.6769]]}, "definitions": "The barrier for holes is the channel's valence edge less the insulator's, and that for electrons is the insulator's conduction edge less the channel's. By our own rule, the glass's valence edge passes over one filled level for every 20 anions, which in oxides usually puts it 0.2 to 0.7 eV under the highest, and with nitrogen can put it further. Its conduction edge passes over up to as many empty levels that are spread over fewer than ten atoms.", "run_times": ["r²SCAN and HSE06 on the channel's crystal (8 atoms): 8 s on 16 vCPUs (Intel Xeon).", "melt, quench and vibrations of the glass with PET-MAD, 6 runs (120 atoms): 1,367 to 4,129 s each on 4 vCPUs (AMD EPYC, Intel Xeon).", "r²SCAN relaxation of the glass in the DFT code, 6 runs (120 atoms): 89 to 369 s each on 16 vCPUs (AMD EPYC, Intel Xeon).", "levels of the glass in the DFT code, once with HSE06 and twice with dielectric-dependent PBE0, 6 runs (120 atoms): 145 to 418 s each on 16 vCPUs (AMD EPYC, Intel Xeon).", "melt and quench of the insulator on the channel with PET-MAD, 10 runs (295 atoms): 762 to 1,930 s each on 16 vCPUs (AMD EPYC, Intel Xeon).", "r²SCAN relaxation of the stack in the DFT code, 10 runs (391 atoms): 172 to 510 s each on 16 vCPUs (AMD EPYC, Intel Xeon)."]}